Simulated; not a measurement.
{"material": "amorphous Zr₀.₆Y₀.₄O₁.₈ on monolayer MoS₂", "family": "amorphous insulators on monolayer channels", "design": {"channel": "MoS2", "host": "Zr", "guest": "Y", "share": 0.4, "nitrogen": 0}, "what": "one periodic stack of amorphous Zr₀.₆Y₀.₄O₁.₈ and monolayer MoS₂, with two interfaces", "formula": "Mo12Y16Zr24H8O76S24", "method": "A stack is periodic, with one perfect trigonal prismatic sheet of 12 formula units between the two faces of a film of the insulator. The film was melted and quenched alone by the learned potential PET-MAD, with every mass set to 25 u, and four hydrogens on each face, which extra anions balance (two H₂O in an oxide). Restraints kept it within 21 Å, the anions apart, and each hydrogen on an anion near its face. That potential, with D3's dispersion, laid the sheet on the film and set the stack's height. Then r²SCAN+rVV10 relaxed its atoms for up to about eight steps at Γ, and r²SCAN at one other k-point lined up the sheet and the film's middle by the potentials at their atoms. The insulator's edges are medians over 6 cells of the glass alone, which PET-MAD quenched and r²SCAN relaxed. They are from PBE0 with 1/ε∞ of exact exchange, in one snapshot of PET-MAD's zero-point and 300 K vibrations. The sheet is cut from the 2H crystal, as r²SCAN+rVV10 relaxes that. Its edges are the free sheet's in HSE06, each moved as spin–orbit coupling moves r²SCAN's. The code is our DFT code, but for the crystal, the spin–orbit shifts and the glass's ε∞, which are VASP's.", "check_against_measurements": {"summary": "This method failed its check, against 20 barriers for holes by photoemission on MoS₂ and WS₂ of one or more layers. A change of insulator was 1.31 eV off (root mean square), where 0.5 was allowed and predicting no change gives 1.28. The values were 1.0 eV off, and the worst, one each of TiO₂ and ZnO, 2.5 eV. Three changes of channel on silica were 0.95 eV off, against 0.57. Six conduction edges by internal photoemission were from 0.4 eV too low to 1.4 eV too high. These figures are from before hydrogen was tethered to the anions in the melt. The channel's gap, which the barrier for electrons subtracts, is unchecked, as are the density, the permittivity and the bonds.", "properties": {}}, "caveats": ["The barriers rest on the dipoles of the film's faces, which the potential and the assumed amount of hydrogen set, and the standard errors leave that out. The potential feels no long-range field, and nothing keeps a film unpolarised. So a stack's barriers are for the film's middle, between faces whose own can differ by 2 eV. An insulator that is grown on a sheet may meet it quite differently, and its screening of the sheet's gap isn't included.", "A stack has a gap if r²SCAN gives it over 0.3 eV at its one k-point. The others are averaged in, and the mean is unsound if they are the majority.", "By our own rule, a cell is partly crystallised if its cations' strongest Bragg peak is over half a perfect crystal's. Glassy ones have 0.15 to 0.4 of it, and some lie between.", "The hybrid's gaps of these glasses can miss those of real films by about 2 eV either way. Silica's is 9.9 eV against a measured 8.9 (Afanas'ev and Stesmans, 2000).", "The quick quench leaves defects in some films, such as molecules of water, or silicon with under four anions."], "against_photoemission": "This very pair wasn't compared. In the check's ZrO₂ on monolayer MoS₂, the barrier for holes is 1.51 eV below one group's measured value. In the check's ZrO₂ on multilayer MoS₂, the barrier for holes is 0.23 eV above one group's measured value. Those two groups' measurements conflict by about 1.7 eV, once the calculated change with thickness is allowed for. This design may miss by another amount.", "this_stack": {"electron_barrier_ev": 2.289, "hole_barrier_ev": 1.312, "r2scan_gap_at_one_k_point_ev": 2.116}, "mean_of_all_stacks": {"electron_barrier_ev": 2.706, "hole_barrier_ev": 0.896, "percent_with_a_gap": 100.0}, "partly_crystallised": false, "strongest_bragg_peak_of_the_cations": 0.433, "closest_pair_across_without_hydrogen": {"atoms": "S–O", "angstrom": 2.74}, "hydrogens_on_no_anion": 0, "oxygens_with_two_or_more_hydrogens": 0, "quench_ps": 13.8, "structure_from_learned_potential": {"lattice_angstrom": [[11.0, 0.0, 0.0], [-5.5, 9.526, 0.0], [0.0, 0.0, 27.841]], "sites_fractional": [["Mo", 0.1695, 0.6622, 0.0496], ["S", 0.8376, 0.3298, 0.9938], ["S", 0.8379, 0.3307, 0.1054], ["Mo", 0.3356, 0.9951, 0.0494], ["S", 0.0037, 0.6634, 0.9939], ["S", 0.0035, 0.663, 0.1056], ["Mo", 0.1703, 0.1632, 0.0497], ["S", 0.8376, 0.8305, 0.994], ["S", 0.837, 0.8292, 0.1057], ["Mo", 0.3366, 0.4964, 0.0492], ["S", 0.0036, 0.1627, 0.9941], ["S", 0.0047, 0.1644, 0.1058], ["Mo", 0.5038, 0.8295, 0.0496], ["S", 0.17, 0.4963, 0.9933], ["S", 0.1707, 0.4966, 0.1052], ["Mo", 0.5037, 0.3314, 0.0493], ["S", 0.1696, 0.9962, 0.9939], ["S", 0.1701, 0.9965, 0.1055], ["Mo", 0.6708, 0.6635, 0.0495], ["S", 0.3363, 0.3297, 0.9936], ["S", 0.3371, 0.3308, 0.1053], ["Mo", 0.8383, 0.9965, 0.0503], ["S", 0.5041, 0.6635, 0.9937], ["S", 0.5035, 0.6628, 0.1052], ["Mo", 0.6721, 0.1632, 0.0496], ["S", 0.3359, 0.8282, 0.994], ["S", 0.3365, 0.8294, 0.1054], ["Mo", 0.8374, 0.4967, 0.0495], ["S", 0.5041, 0.1636, 0.9943], ["S", 0.5037, 0.1638, 0.1045], ["Mo", 0.0034, 0.8294, 0.0498], ["S", 0.6712, 0.4975, 0.9936], ["S", 0.6707, 0.4971, 0.1052], ["Mo", 0.0042, 0.3299, 0.0496], ["S", 0.6729, 0.9964, 0.9944], ["S", 0.6706, 0.9965, 0.1057], ["Y", 0.45, 0.0478, 0.6416], ["O", 0.9234, 0.276, 0.5735], ["O", 0.1187, 0.8365, 0.7027], ["Zr", 0.9616, 0.1752, 0.6369], ["Zr", 0.0734, 0.7036, 0.6477], ["O", 0.9656, 0.526, 0.3005], ["O", 0.453, 0.0586, 0.4466], ["O", 0.0889, 0.9492, 0.4131], ["O", 0.9578, 0.7211, 0.4918], ["O", 0.4446, 0.385, 0.7552], ["O", 0.5868, 0.7313, 0.636], ["Zr", 0.0313, 0.2469, 0.5222], ["O", 0.4986, 0.9721, 0.571], ["O", 0.7647, 0.5604, 0.8055], ["O", 0.7688, 0.0051, 0.6242], ["Y", 0.4498, 0.704, 0.3869], ["O", 0.4672, 0.9772, 0.7845], ["O", 0.232, 0.7122, 0.493], ["O", 0.2265, 0.8749, 0.6019], ["O", 0.4047, 0.1125, 0.336], ["Zr", 0.177, 0.3848, 0.3644], ["Zr", 0.1324, 0.0016, 0.596], ["O", 0.4491, 0.1357, 0.2167], ["O", 0.6833, 0.5047, 0.6868], ["Zr", 0.7125, 0.9216, 0.4621], ["Zr", 0.028, 0.5854, 0.4714], ["O", 0.6408, 0.933, 0.3917], ["O", 0.7803, 0.0406, 0.8201], ["O", 0.6971, 0.208, 0.3925], ["O", 0.9449, 0.3374, 0.7809], ["O", 0.9649, 0.8171, 0.6224], ["Y", 0.8013, 0.4299, 0.3606], ["O", 0.2603, 0.5697, 0.3349], ["Y", 0.8078, 0.1029, 0.3481], ["O", 0.8287, 0.4248, 0.4915], ["Y", 0.1912, 0.0821, 0.3451], ["O", 0.8099, 0.8062, 0.4311], ["Zr", 0.8016, 0.3839, 0.8124], ["Zr", 0.4512, 0.4131, 0.4196], ["O", 0.4617, 0.7715, 0.838], ["Y", 0.7674, 0.3568, 0.5711], ["Zr", 0.0074, 0.9285, 0.4771], ["Y", 0.3951, 0.7659, 0.753], ["O", 0.3527, 0.5724, 0.7048], ["Zr", 0.3164, 0.5653, 0.4985], ["O", 0.9258, 0.9904, 0.34], ["O", 0.4458, 0.4463, 0.6257], ["O", 0.3318, 0.162, 0.6058], ["O", 0.095, 0.0872, 0.6611], ["O", 0.3828, 0.133, 0.7016], ["Y", 0.1443, 0.691, 0.3378], ["O", 0.0263, 0.0032, 0.7747], ["O", 0.7745, 0.6202, 0.3481], ["Y", 0.4368, 0.3474, 0.5571], ["O", 0.5059, 0.7616, 0.4665], ["O", 0.1961, 0.6152, 0.6475], ["O", 0.9245, 0.3063, 0.6771], ["Zr", 0.1078, 0.4546, 0.8295], ["O", 0.4846, 0.4961, 0.4862], ["O", 0.0843, 0.8519, 0.3273], ["O", 0.1579, 0.2943, 0.7431], ["O", 0.0883, 0.2606, 0.8361], ["O", 0.505, 0.909, 0.6868], ["O", 0.4012, 0.6543, 0.5623], ["O", 0.8741, 0.0565, 0.7108], ["Zr", 0.1178, 0.4607, 0.7072], ["O", 0.5525, 0.24, 0.5259], ["Zr", 0.5919, 0.0023, 0.8393], ["O", 0.6443, 0.2151, 0.839], ["O", 0.9762, 0.3109, 0.3655], ["O", 0.0886, 0.4404, 0.4875], ["O", 0.1743, 0.3649, 0.6465], ["O", 0.3252, 0.4947, 0.8439], ["O", 0.2445, 0.3629, 0.5302], ["Zr", 0.7904, 0.3956, 0.6854], ["O", 0.628, 0.3994, 0.4272], ["Zr", 0.4963, 0.0261, 0.3799], ["O", 0.5302, 0.5606, 0.3719], ["O", 0.9659, 0.4861, 0.8592], ["O", 0.616, 0.0571, 0.3075], ["Zr", 0.5407, 0.1721, 0.279], ["O", 0.0328, 0.1101, 0.5716], ["Y", 0.7231, 0.6092, 0.4914], ["O", 0.1743, 0.9981, 0.5209], ["Zr", 0.2847, 0.314, 0.8042], ["O", 0.695, 0.3225, 0.7493], ["O", 0.5935, 0.7715, 0.7505], ["O", 0.7499, 0.8228, 0.5202], ["Y", 0.738, 0.6418, 0.6268], ["O", 0.9877, 0.5516, 0.7068], ["O", 0.3017, 0.5038, 0.4241], ["Y", 0.6344, 0.5934, 0.7472], ["O", 0.3498, 0.8297, 0.3714], ["O", 0.9492, 0.0791, 0.4722], ["Zr", 0.3606, 0.5713, 0.6327], ["O", 0.5131, 0.9751, 0.9054], ["Zr", 0.6497, 0.2332, 0.4666], ["O", 0.6801, 0.3551, 0.2949], ["O", 0.8825, 0.5352, 0.6206], ["O", 0.2642, 0.2611, 0.3937], ["O", 0.1865, 0.2624, 0.3057], ["O", 0.332, 0.1808, 0.825], ["Y", 0.6112, 0.8635, 0.572], ["O", 0.6723, 0.5124, 0.5602], ["Y", 0.4716, 0.1746, 0.7717], ["O", 0.7979, 0.7784, 0.7005], ["Zr", 0.914, 0.8204, 0.3671], ["O", 0.7098, 0.0907, 0.4886], ["Y", 0.3404, 0.9323, 0.5212], ["O", 0.6574, 0.2502, 0.6357], ["Zr", 0.6795, 0.8912, 0.6897], ["Y", 0.315, 0.2818, 0.6811], ["Zr", 0.001, 0.9245, 0.7096], ["O", 0.0069, 0.5961, 0.4005], ["Zr", 0.9503, 0.1351, 0.7803], ["O", 0.1899, 0.5811, 0.7737], ["H", 0.4349, 0.1361, 0.1826], ["H", 0.6722, 0.5914, 0.354], ["H", 0.167, 0.2765, 0.2733], ["H", 0.908, 0.5124, 0.2728], ["H", 0.5032, 0.0473, 0.9212], ["H", 0.4038, 0.7647, 0.8652], ["H", 0.3982, 0.5948, 0.8418], ["H", 0.8278, 0.6382, 0.8254]]}, "structure_after_r2scan": {"lattice_angstrom": [[11.0, 0.0, 0.0], [-5.5, 9.526, 0.0], [0.0, 0.0, 27.841]], "sites_fractional": [["Mo", 0.1487, 0.6494, 0.0309], ["S", 0.8153, 0.3158, 0.9744], ["S", 0.8165, 0.3168, 0.0867], ["Mo", 0.3155, 0.9827, 0.0309], ["S", 0.9825, 0.6499, 0.9745], ["S", 0.9821, 0.6495, 0.0868], ["Mo", 0.1499, 0.1502, 0.0306], ["S", 0.8163, 0.8171, 0.9746], ["S", 0.8161, 0.8163, 0.0868], ["Mo", 0.316, 0.4834, 0.0305], ["S", 0.9826, 0.1494, 0.9745], ["S", 0.9834, 0.1505, 0.0867], ["Mo", 0.4828, 0.8171, 0.0306], ["S", 0.1495, 0.4834, 0.9743], ["S", 0.1491, 0.4826, 0.0866], ["Mo", 0.4827, 0.3178, 0.0312], ["S", 0.1498, 0.9833, 0.9745], ["S", 0.1491, 0.9832, 0.0868], ["Mo", 0.6495, 0.6501, 0.0306], ["S", 0.3165, 0.3168, 0.9744], ["S", 0.3157, 0.3173, 0.0869], ["Mo", 0.8164, 0.9834, 0.0311], ["S", 0.4829, 0.6504, 0.9744], ["S", 0.4826, 0.6501, 0.0865], ["Mo", 0.6498, 0.1497, 0.0309], ["S", 0.3144, 0.8153, 0.975], ["S", 0.3158, 0.8161, 0.0869], ["Mo", 0.8156, 0.483, 0.0305], ["S", 0.4831, 0.1521, 0.9761], ["S", 0.4827, 0.15, 0.0871], ["Mo", 0.9829, 0.8166, 0.0307], ["S", 0.6489, 0.4832, 0.9745], ["S", 0.65, 0.4842, 0.0869], ["Mo", 0.9825, 0.3164, 0.0304], ["S", 0.6509, 0.9836, 0.9748], ["S", 0.6494, 0.983, 0.0871], ["Y", 0.4568, 0.0518, 0.6477], ["O", 0.9311, 0.2805, 0.5802], ["O", 0.1278, 0.8432, 0.7081], ["Zr", 0.9705, 0.1803, 0.6436], ["Zr", 0.0803, 0.7076, 0.6536], ["O", 0.9717, 0.529, 0.3058], ["O", 0.457, 0.0606, 0.4511], ["O", 0.0932, 0.9525, 0.4197], ["O", 0.9629, 0.7236, 0.4968], ["O", 0.4505, 0.3859, 0.7616], ["O", 0.5957, 0.7344, 0.642], ["Zr", 0.0382, 0.2512, 0.5285], ["O", 0.5052, 0.9766, 0.5768], ["O", 0.7678, 0.5636, 0.8137], ["O", 0.7779, 0.0096, 0.6306], ["Y", 0.4557, 0.7073, 0.3927], ["O", 0.4954, 0.9919, 0.7855], ["O", 0.2383, 0.7159, 0.498], ["O", 0.2334, 0.8791, 0.6077], ["O", 0.4094, 0.1138, 0.3384], ["Zr", 0.182, 0.3875, 0.3708], ["Zr", 0.1392, 0.0058, 0.6026], ["O", 0.4758, 0.1316, 0.2167], ["O", 0.6893, 0.5079, 0.693], ["Zr", 0.7168, 0.9239, 0.4678], ["Zr", 0.0343, 0.5885, 0.4772], ["O", 0.646, 0.9364, 0.3972], ["O", 0.7888, 0.0446, 0.8283], ["O", 0.7023, 0.2089, 0.3979], ["O", 0.9547, 0.3433, 0.7871], ["O", 0.9715, 0.8197, 0.6277], ["Y", 0.8087, 0.431, 0.3667], ["O", 0.2659, 0.5713, 0.3411], ["Y", 0.8132, 0.1053, 0.3534], ["O", 0.8335, 0.4261, 0.4965], ["Y", 0.196, 0.0842, 0.3513], ["O", 0.8154, 0.8106, 0.4374], ["Zr", 0.8121, 0.3919, 0.8194], ["Zr", 0.4568, 0.4162, 0.4256], ["O", 0.4627, 0.7794, 0.8432], ["Y", 0.7735, 0.359, 0.5769], ["Zr", 0.0116, 0.9322, 0.484], ["Y", 0.4038, 0.7708, 0.7573], ["O", 0.3607, 0.5763, 0.7105], ["Zr", 0.3234, 0.5691, 0.5046], ["O", 0.9316, 0.9935, 0.3463], ["O", 0.4523, 0.4503, 0.6317], ["O", 0.3389, 0.1657, 0.612], ["O", 0.1031, 0.0909, 0.6677], ["O", 0.3898, 0.1368, 0.7078], ["Y", 0.1498, 0.6932, 0.3433], ["O", 0.0415, 0.0158, 0.7811], ["O", 0.7817, 0.6209, 0.3564], ["Y", 0.4426, 0.3505, 0.5633], ["O", 0.5117, 0.7629, 0.4721], ["O", 0.2021, 0.6184, 0.6532], ["O", 0.9319, 0.3106, 0.6838], ["Zr", 0.1189, 0.4606, 0.8348], ["O", 0.4912, 0.499, 0.4922], ["O", 0.0892, 0.8541, 0.3342], ["O", 0.1664, 0.3027, 0.7501], ["O", 0.0972, 0.2642, 0.8428], ["O", 0.5121, 0.909, 0.6903], ["O", 0.4081, 0.6595, 0.5682], ["O", 0.8822, 0.0609, 0.7178], ["Zr", 0.1258, 0.4652, 0.7134], ["O", 0.557, 0.2418, 0.5313], ["Zr", 0.5977, 0.009, 0.8442], ["O", 0.6549, 0.2224, 0.8453], ["O", 0.9805, 0.3142, 0.3708], ["O", 0.0956, 0.4445, 0.4941], ["O", 0.1814, 0.3686, 0.6525], ["O", 0.3354, 0.4997, 0.8483], ["O", 0.2515, 0.3674, 0.5364], ["Zr", 0.7989, 0.4006, 0.6913], ["O", 0.6306, 0.3973, 0.4318], ["Zr", 0.501, 0.0301, 0.3844], ["O", 0.538, 0.5659, 0.3786], ["O", 0.9777, 0.4918, 0.8655], ["O", 0.6226, 0.0599, 0.3126], ["Zr", 0.55, 0.1737, 0.2823], ["O", 0.0404, 0.1143, 0.5778], ["Y", 0.7281, 0.6133, 0.4979], ["O", 0.1795, 0.0008, 0.5269], ["Zr", 0.2914, 0.3128, 0.8114], ["O", 0.707, 0.332, 0.7559], ["O", 0.6014, 0.7753, 0.7567], ["O", 0.7562, 0.827, 0.5262], ["Y", 0.744, 0.644, 0.633], ["O", 0.9951, 0.5576, 0.7128], ["O", 0.3077, 0.5066, 0.4301], ["Y", 0.6406, 0.5961, 0.7539], ["O", 0.3564, 0.8333, 0.3757], ["O", 0.9546, 0.0835, 0.4784], ["Zr", 0.3673, 0.576, 0.6385], ["O", 0.4664, 0.9892, 0.8991], ["Zr", 0.6538, 0.2353, 0.4721], ["O", 0.6884, 0.3547, 0.3], ["O", 0.8895, 0.5377, 0.6265], ["O", 0.2702, 0.2641, 0.3994], ["O", 0.1904, 0.2637, 0.312], ["O", 0.3457, 0.1839, 0.8326], ["Y", 0.6194, 0.8697, 0.5787], ["O", 0.6786, 0.5143, 0.5662], ["Y", 0.484, 0.1844, 0.7769], ["O", 0.8069, 0.783, 0.7071], ["Zr", 0.9196, 0.8237, 0.3738], ["O", 0.7134, 0.0922, 0.4943], ["Y", 0.3464, 0.9359, 0.5272], ["O", 0.6642, 0.254, 0.6417], ["Zr", 0.6888, 0.8949, 0.6956], ["Y", 0.323, 0.287, 0.6875], ["Zr", 0.01, 0.9301, 0.7169], ["O", 0.0137, 0.5967, 0.4062], ["Zr", 0.9568, 0.1404, 0.7873], ["O", 0.1978, 0.5881, 0.7791], ["H", 0.4713, 0.1412, 0.1826], ["H", 0.6796, 0.594, 0.3619], ["H", 0.1736, 0.2807, 0.2796], ["H", 0.9126, 0.51, 0.2783], ["H", 0.4287, 0.0527, 0.8953], ["H", 0.393, 0.7747, 0.8654], ["H", 0.407, 0.6008, 0.8477], ["H", 0.8215, 0.6377, 0.8363]]}, "definitions": "The barrier for holes is the channel's valence edge less the insulator's, and that for electrons is the insulator's conduction edge less the channel's. By our own rule, the glass's valence edge passes over one filled level for every 20 anions, which in oxides usually puts it 0.2 to 0.7 eV under the highest, and with nitrogen can put it further. Its conduction edge passes over up to as many empty levels that are spread over fewer than ten atoms.", "run_times": ["r²SCAN and HSE06 on the channel in our DFT code, 2 runs (3 to 12 atoms): 8 to 30 s each on 16 vCPUs (AMD EPYC, Intel Xeon).", "melt, quench and vibrations of the glass with PET-MAD, 6 runs (98 atoms): 1,517 to 1,562 s each on 4 vCPUs (AMD EPYC).", "r²SCAN relaxation of the glass in our DFT code, 6 runs (98 atoms): 111 to 409 s each on 16 vCPUs (AMD EPYC).", "levels of the glass in our DFT code, once with HSE06 and twice with dielectric-dependent PBE0, 6 runs (98 atoms): 197 to 481 s each on 16 vCPUs (AMD EPYC, Intel Xeon).", "melt and quench of the film with PET-MAD, 16 runs (124 atoms): 1,610 to 2,078 s each on 4 vCPUs (AMD EPYC).", "relaxation of the sheet on the film with PET-MAD and D3, 16 runs (160 atoms): 314 to 682 s each on 4 vCPUs (AMD EPYC, Intel Xeon).", "r²SCAN+rVV10 relaxation of the stack in our DFT code, 16 runs (160 atoms): 63 to 151 s each on 16 vCPUs (AMD EPYC, Intel Xeon)."]}